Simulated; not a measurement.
{"formula": "Mg2Ag8In", "space_group": "Imm2", "property": "plasma frequency and Fermi velocity", "method": {"name": "r²SCAN", "program": "The DFT code and BoltzTraP2 26.3.1", "known_error": "In our tests on 28 metals, its plasma frequencies missed the measured ones by 13% in the median and were mostly too high, most of all in the magnets Fe and FeSn, at 1.7 and 2.6 times the measured."}, "notes": ["BoltzTraP2 interpolated the bands from 1178 irreducible k-points. The sums over the Fermi surface are at 300 K, without spin–orbit coupling. The plasma frequency is Drude's, unscreened. All electrons are taken to have one mean free path λ, which isn't calculated. Correlations that make electrons heavier are left out."], "values": {"plasma_frequency_eV": 6.79, "rms_fermi_velocity_1e5_m_per_s": 10.8, "resistivity_times_mean_free_path_1e-16_ohm_m2": 12.0, "lowest_plasma_frequency_eV": 6.76, "highest_plasma_frequency_eV": 6.83, "resistivity_times_mean_free_path_along_best_axis_1e-16_ohm_m2": 11.6, "resistivity_times_mean_free_path_along_worst_axis_1e-16_ohm_m2": 12.5}, "structure": {"cell": {"a": 4.44, "b": 12.622, "c": 7.242}, "sites": [["Mg", "4d", 0, 0.35, 0], ["Ag", "2a", 0, 0, 0.4954], ["Ag", "2b", 0, 0.5, 0.281], ["Ag", "4d", 0, 0.1539, 0.7833], ["Ag", "4d", 0, 0.1961, 0.2858], ["Ag", "4d", 0, 0.3462, 0.5645], ["In", "2a", 0, 0, 0.0882]], "relaxed_in": "r²SCAN", "starting_structure": "a calculated one from the Alexandria database"}, "ground_state": {"method": "r²SCAN", "program": "dft", "energy_above_hull_meV_per_atom": 43, "magnetic_order": "none"}, "notes_on_the_results": {"notes": ["The plasma frequency is 6.83 eV along c, 6.77 along b and 6.76 along a, with a root mean square of 6.79. On their own k-mesh, these sums have 0.28 states per eV and atom at the Fermi level.", "The resistivity times λ is 11.6 × 10⁻¹⁶ Ω m² along a, 12.0 along c and 12.5 along b, with a harmonic mean of 12.0."]}, "run_times": {"this_property": ["r²SCAN single point with band energies, 8 runs (11 atoms, 240 k-points): from 16 s (bands at 77 k-points) to 68 s (bands at 320 k-points) on 16 vCPUs, summing to 5.4 min.", "BoltzTraP2, band interpolation and Boltzmann transport, 4 runs (11 atoms, 7 bands): from 10 s (77 irreducible k-points) to 17 s (1,178 irreducible k-points) on 4 vCPUs (AMD EPYC), summing to 50 s.", "Together these used 90 vCPU-minutes."]}}